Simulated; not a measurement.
{"material": "amorphous SiO₂/largely crystalline HfO₂ with an oxide layer of 75% W and 25% Sr", "family": "dipole layers between amorphous silica and largely crystalline hafnia", "design": {"dopant": "W", "codopant": "Sr", "share": 25}, "added_cations_1e14_per_cm2": {"Sr": 1.81, "W": 5.44}, "method": "Learned potentials made this structure. NEP89 quenched the two films, and PET-MAD relaxed them, and then, with every mass set to 25 u, melted the middle of the stack at 5000 K, held it at 3200 K for 4.5 ps, cooled it to 1400 K in 9 ps and then to 100 K, and relaxed it. r²SCAN at 500 eV (PAW, Γ point, dipole correction) then relaxed it for up to 12 steps, towards 0.12 eV/Å. Atoms tagged 0 stayed where the potentials put them, and those tagged 2 moved as one body. The undoped stacks' and crystalline oxides' values were calculated beforehand in the DFT code, with the same PAW files. A threshold shift is the vacuum step of a blank, which is the same stack with a layer of HfO₂, less this stack's.", "check_against_measurements": "This method missed its check: for six elements, differences between mean shifts were 0.32 V off, where 0.25 was allowed and predicting no change gives 0.44. That supports a large change's direction, and not its size. The other quantities are unchecked. Measured with Sr alone, in other stacks: the most negative of five caps of unknown dose (Kirsch et al., Applied Physics Letters, 2008), whose shifts were 0.25 to 0.6 V in size (Sivasubramani et al., VLSI Symposium 2007). No measured shift was compared for W.", "limits": "There is no silicon channel, gate metal or fixed charge, and the layer was put at the interface by hand. The potentials have no explicit long-range electrostatics. PET-MAD's energies favour large dipoles more than r²SCAN's do, so it probably exaggerates differences between layers. The slab's free faces can set its gap. The melt's height is fixed by an assumed volume for each oxide, which the added thickness mostly repeats.", "note": "This is one small glass. Its step scatters from glass to glass by 0.6 to 1.2 V, depending on the layer, so only the mean of many is a prediction. A state's shares are as the DFT code divides it among the atoms, and another division would give other shares.", "zero_of_the_shifts": "The blank only adds HfO₂ to HfO₂, which should shift nothing, yet its vacuum step lies 0.26 ± 0.05 V from that of the stack with no layer, for an unknown cause. So the zero of these shifts is unsure by about that much, and those from the blank were mostly more negative than the measured ones.", "threshold_shift_of_all_cells_V": {"mean": -0.501, "standard_error": 0.077, "cells": 128, "mean_from_the_stack_with_no_layer": -0.236}, "r2SCAN": {"vacuum_step_hafnia_less_silica_eV": -1.566, "slab_gap_eV": 3.53, "highest_filled_state_shares": {"Si": 0.0, "O": 0.96, "Hf": 0.02, "W": 0.02, "Sr": 0.0}, "lowest_empty_state_shares": {"Si": 0.01, "O": 0.38, "Hf": 0.03, "W": 0.58, "Sr": 0.0}, "threshold_shift_V": -0.127, "largest_force_left_eV_per_angstrom": 0.093, "dopants": {"Sr": {"effective_coordination_number": 6.05, "oxygen_bond_angstrom": 2.566, "share_of_its_oxygens_on_Si": 0.09, "share_of_its_oxygens_on_Hf": 0.27}, "W": {"effective_coordination_number": 4.11, "oxygen_bond_angstrom": 1.816, "share_of_its_oxygens_on_Si": 0.19, "share_of_its_oxygens_on_Hf": 0.42}}, "Si_O_Si_bridges": 45, "oxygens_on_one_Si": 6, "O_O_bonds": 0}, "structure_from_the_learned_potentials": {"cell_angstrom": [10.5, 10.5, 30.0], "elements": "Si O O O O O Si O O O O O Si Si O Si O O O Si O O O Si O Si Si Si O O Si Si O Si Si Si O O O Si Si O Si O O Si O O O O O Si O Si O O O O Si O Si O Si O O O O O O O O O O O O O O O Hf Hf O O O O O Hf Hf Hf Hf O O O O O O O Hf O Hf Hf O Hf O Hf Hf O O O O O Hf O O O O O O Hf O O O Hf O O Hf Hf O Hf O O Hf O Hf Hf O Hf O O O O O O Hf Hf O W O O O O Sr O W W O O O Sr W O O O O O W O W O O O O O", "tags": "1101111100111111100001001000011101100010000010000010101010100010111001111112221212212121112122112122222122211121121221121211111222122122111222111111111111111111111111111111", "positions_angstrom": [[9.885, 2.609, 11.333], [9.484, 4.185, 11.039], [5.498, 1.942, 7.594], [5.577, 7.754, 11.694], [8.508, 1.85, 11.799], [3.642, 7.709, 9.837], [2.5, 6.749, 9.234], [0.142, 7.853, 12.915], [8.62, 5.064, 6.494], [3.021, 6.167, 7.8], [3.166, 1.443, 12.198], [7.117, 3.479, 10.309], [4.924, 8.504, 10.406], [7.021, 2.493, 11.604], [2.737, 6.534, 12.863], [6.769, 4.467, 14.069], [7.34, 5.827, 11.413], [2.45, 4.68, 5.591], [6.457, 4.384, 7.823], [3.416, 8.642, 6.055], [3.221, 0.674, 7.234], [8.296, 5.646, 9.049], [1.993, 8.897, 6.851], [6.089, 3.212, 6.772], [1.16, 3.694, 19.348], [8.752, 9.887, 7.116], [2.376, 6.126, 6.285], [6.188, 8.374, 7.606], [5.011, 3.895, 5.768], [3.818, 1.652, 9.703], [3.055, 5.363, 11.752], [4.284, 1.007, 11.116], [9.232, 0.253, 5.816], [8.093, 4.795, 10.412], [8.798, 4.772, 16.11], [0.744, 7.982, 7.378], [3.233, 3.182, 7.586], [9.786, 8.64, 7.288], [1.118, 7.551, 8.912], [7.53, 5.58, 7.61], [8.826, 3.444, 6.395], [0.48, 1.343, 7.434], [0.002, 1.269, 5.874], [3.533, 9.895, 5.025], [2.252, 5.605, 10.367], [3.462, 3.5, 5.987], [7.404, 2.807, 5.924], [4.726, 8.61, 6.988], [8.807, 0.345, 8.435], [3.287, 2.171, 5.08], [5.995, 5.826, 13.62], [3.953, 1.818, 8.136], [0.602, 2.42, 12.373], [2.821, 0.724, 5.628], [2.644, 4.016, 12.523], [9.991, 2.781, 5.467], [5.797, 1.469, 11.46], [9.069, 2.975, 7.937], [5.901, 6.209, 12.031], [6.768, 6.92, 7.188], [9.789, 1.638, 8.494], [0.836, 6.633, 6.447], [2.14, 2.5, 12.932], [7.237, 9.408, 6.942], [4.368, 9.914, 10.935], [10.375, 1.905, 9.955], [0.195, 0.763, 15.832], [3.229, 7.18, 5.374], [1.272, 0.677, 5.113], [6.84, 7.156, 19.5], [4.648, 5.347, 11.439], [6.038, 8.588, 9.215], [8.923, 5.494, 21.255], [8.843, 3.653, 19.505], [6.387, 0.159, 19.172], [10.055, 5.387, 24.926], [1.998, 5.393, 24.965], [7.566, 3.645, 23.157], [2.372, 1.95, 19.632], [0.85, 0.137, 24.546], [7.411, 1.803, 17.435], [10.092, 3.637, 22.969], [1.999, 8.886, 24.966], [1.072, 6.671, 15.333], [4.799, 5.399, 24.907], [10.386, 0.169, 20.893], [3.43, 8.892, 23.431], [10.322, 3.657, 20.886], [2.4, 5.319, 19.59], [1.004, 5.424, 21.103], [4.801, 1.898, 24.909], [3.701, 8.807, 21.161], [10.092, 7.139, 22.969], [4.841, 7.144, 22.949], [1.001, 1.921, 21.139], [8.991, 1.902, 21.33], [8.683, 5.395, 23.453], [4.101, 6.93, 18.985], [8.682, 1.895, 23.453], [0.85, 7.14, 24.548], [7.568, 7.147, 23.158], [6.091, 0.147, 24.541], [4.8, 8.896, 24.905], [2.424, 9.105, 19.556], [0.851, 3.638, 24.548], [2.312, 0.139, 23.148], [4.84, 3.642, 22.953], [3.699, 0.315, 19.378], [3.722, 5.504, 21.244], [8.9, 0.087, 19.572], [6.092, 3.646, 24.54], [4.502, 4.361, 17.224], [9.469, 6.703, 18.988], [7.24, 5.396, 24.97], [3.712, 1.911, 21.331], [2.314, 3.642, 23.151], [10.055, 8.895, 24.925], [7.608, 9.022, 19.592], [6.175, 8.973, 21.049], [2.002, 1.888, 24.965], [6.111, 7.097, 17.104], [6.092, 7.146, 24.538], [6.246, 5.273, 20.958], [0.951, 8.919, 21.12], [5.181, 7.118, 20.805], [7.714, 5.324, 19.525], [2.061, 2.14, 17.405], [3.431, 1.891, 23.434], [7.242, 1.898, 24.975], [7.564, 0.148, 23.159], [5.054, 3.607, 20.853], [7.24, 8.898, 24.971], [3.43, 5.394, 23.433], [5.072, 0.219, 20.816], [2.311, 7.142, 23.146], [8.682, 8.897, 23.452], [8.903, 8.677, 21.215], [1.218, 0.191, 19.313], [7.614, 4.524, 17.2], [4.839, 0.145, 22.952], [10.06, 1.888, 24.922], [10.09, 0.135, 22.966], [10.39, 7.161, 20.892], [7.823, 1.834, 19.546], [3.63, 3.632, 19.459], [0.295, 6.863, 17.527], [8.261, 4.785, 14.592], [6.3, 3.586, 19.021], [5.119, 9.485, 16.59], [2.97, 8.845, 17.655], [2.748, 4.66, 15.496], [2.219, 9.173, 14.244], [5.885, 3.322, 17.118], [0.324, 2.148, 16.839], [1.353, 7.238, 19.321], [5.058, 1.704, 16.89], [9.381, 6.217, 16.509], [2.932, 0.269, 15.92], [1.537, 7.605, 13.863], [7.058, 0.322, 15.155], [0.397, 8.52, 17.16], [2.257, 2.404, 14.52], [10.082, 3.733, 16.124], [6.03, 3.691, 15.279], [4.49, 7.701, 17.15], [6.724, 3.409, 12.886], [6.642, 0.126, 16.791], [7.732, 9.364, 17.435], [9.869, 1.833, 18.226], [6.276, 1.937, 20.958], [3.779, 6.886, 15.784], [1.688, 5.617, 17.554]]}, "structure_after_r2SCAN": {"cell_angstrom": [10.5, 10.5, 30.0], "elements": "Si O O O O O Si O O O O O Si Si O Si O O O Si O O O Si O Si Si Si O O Si Si O Si Si Si O O O Si Si O Si O O Si O O O O O Si O Si O O O O Si O Si O Si O O O O O O O O O O O O O O O Hf Hf O O O O O Hf Hf Hf Hf O O O O O O O Hf O Hf Hf O Hf O Hf Hf O O O O O Hf O O O O O O Hf O O O Hf O O Hf Hf O Hf O O Hf O Hf Hf O Hf O O O O O O Hf Hf O W O O O O Sr O W W O O O Sr W O O O O O W O W O O O O O", "tags": "1101111100111111100001001000011101100010000010000010101010100010111001111112221212212121112122112122222122211121121221121211111222122122111222111111111111111111111111111111", "positions_angstrom": [[9.913, 2.632, 11.332], [9.522, 4.212, 11.033], [5.498, 1.942, 7.594], [5.589, 7.774, 11.677], [8.537, 1.893, 11.831], [3.636, 7.737, 9.83], [2.503, 6.762, 9.229], [0.242, 8.019, 12.843], [8.62, 5.064, 6.494], [3.021, 6.167, 7.8], [3.213, 1.467, 12.217], [7.162, 3.493, 10.301], [4.926, 8.522, 10.398], [7.048, 2.515, 11.598], [2.762, 6.552, 12.854], [6.754, 4.5, 14.044], [7.366, 5.842, 11.413], [2.45, 4.68, 5.591], [6.457, 4.384, 7.823], [3.416, 8.642, 6.055], [3.221, 0.674, 7.234], [8.304, 5.659, 9.041], [1.993, 8.897, 6.851], [6.089, 3.212, 6.772], [1.092, 3.808, 19.323], [8.752, 9.887, 7.116], [2.376, 6.126, 6.285], [6.188, 8.374, 7.606], [5.011, 3.895, 5.768], [3.827, 1.66, 9.704], [3.088, 5.389, 11.735], [4.312, 1.026, 11.115], [9.232, 0.253, 5.816], [8.126, 4.815, 10.41], [8.768, 4.856, 16.073], [0.744, 7.982, 7.378], [3.233, 3.182, 7.586], [9.786, 8.64, 7.288], [1.116, 7.552, 8.911], [7.53, 5.58, 7.61], [8.826, 3.444, 6.395], [0.48, 1.343, 7.434], [0.002, 1.269, 5.874], [3.533, 9.895, 5.025], [2.264, 5.621, 10.362], [3.462, 3.5, 5.987], [7.404, 2.807, 5.924], [4.726, 8.61, 6.988], [8.807, 0.345, 8.435], [3.287, 2.171, 5.08], [5.976, 5.855, 13.597], [3.953, 1.818, 8.136], [0.647, 2.452, 12.351], [2.821, 0.724, 5.628], [2.697, 4.036, 12.496], [9.991, 2.781, 5.467], [5.831, 1.486, 11.435], [9.069, 2.975, 7.937], [5.919, 6.233, 12.009], [6.768, 6.92, 7.188], [9.789, 1.638, 8.494], [0.836, 6.633, 6.447], [2.178, 2.535, 12.922], [7.237, 9.408, 6.942], [4.387, 9.934, 10.934], [10.37, 1.909, 9.955], [0.176, 0.852, 15.789], [3.229, 7.18, 5.374], [1.272, 0.677, 5.113], [6.784, 7.268, 19.513], [4.674, 5.374, 11.394], [6.04, 8.595, 9.21], [8.861, 5.609, 21.228], [8.775, 3.762, 19.488], [6.308, 0.262, 19.144], [9.988, 5.501, 24.902], [1.931, 5.507, 24.942], [7.499, 3.759, 23.134], [2.304, 2.062, 19.614], [0.783, 0.252, 24.522], [7.383, 1.892, 17.415], [10.026, 3.751, 22.945], [1.932, 9.001, 24.942], [1.057, 6.846, 15.298], [4.733, 5.513, 24.883], [10.321, 0.283, 20.87], [3.364, 9.006, 23.407], [10.258, 3.772, 20.861], [2.336, 5.429, 19.569], [0.946, 5.541, 21.088], [4.734, 2.013, 24.885], [3.635, 8.912, 21.13], [10.025, 7.253, 22.946], [4.774, 7.258, 22.925], [0.934, 2.035, 21.12], [8.928, 2.022, 21.302], [8.616, 5.509, 23.43], [4.06, 7.007, 18.971], [8.616, 2.009, 23.429], [0.784, 7.254, 24.524], [7.501, 7.261, 23.134], [6.024, 0.261, 24.517], [4.733, 9.01, 24.881], [2.354, 9.217, 19.531], [0.785, 3.753, 24.524], [2.245, 0.253, 23.124], [4.773, 3.756, 22.929], [3.625, 0.423, 19.354], [3.66, 5.612, 21.223], [8.817, 0.206, 19.571], [6.026, 3.76, 24.516], [4.461, 4.442, 17.169], [9.418, 6.797, 18.952], [7.173, 5.511, 24.946], [3.642, 2.025, 21.303], [2.248, 3.756, 23.127], [9.988, 9.009, 24.901], [7.537, 9.133, 19.584], [6.109, 9.094, 21.042], [1.935, 2.002, 24.941], [6.078, 7.188, 17.128], [6.026, 7.261, 24.514], [6.189, 5.369, 20.939], [0.888, 9.032, 21.099], [5.124, 7.222, 20.794], [7.654, 5.437, 19.508], [2.015, 2.229, 17.39], [3.365, 2.006, 23.41], [7.176, 2.012, 24.952], [7.497, 0.262, 23.135], [4.988, 3.717, 20.825], [7.173, 9.012, 24.947], [3.364, 5.508, 23.409], [5.003, 0.328, 20.787], [2.245, 7.256, 23.122], [8.615, 9.012, 23.428], [8.842, 8.786, 21.19], [1.146, 0.3, 19.294], [7.578, 4.598, 17.155], [4.772, 0.259, 22.928], [9.993, 2.003, 24.898], [10.024, 0.249, 22.942], [10.332, 7.271, 20.866], [7.753, 1.952, 19.527], [3.569, 3.743, 19.43], [0.242, 6.979, 17.491], [8.243, 4.85, 14.551], [6.24, 3.686, 18.991], [5.082, 9.558, 16.585], [2.926, 8.919, 17.639], [2.69, 4.754, 15.469], [2.342, 9.257, 14.195], [5.848, 3.406, 17.092], [0.284, 2.231, 16.809], [1.294, 7.351, 19.296], [5.027, 1.779, 16.877], [9.354, 6.306, 16.454], [2.919, 0.366, 15.91], [1.606, 7.714, 13.817], [7.006, 0.395, 15.148], [0.317, 8.647, 17.168], [2.265, 2.474, 14.513], [10.048, 3.819, 16.088], [6.015, 3.722, 15.249], [4.454, 7.78, 17.135], [6.71, 3.441, 12.863], [6.598, 0.217, 16.785], [7.7, 9.47, 17.439], [9.825, 1.925, 18.193], [6.208, 2.046, 20.94], [3.775, 6.962, 15.753], [1.641, 5.738, 17.526]]}, "run_times": ["melt and quench of 2 cells with the learned potential PET-MAD, 64 runs (172 atoms): 2,326 to 5,954 s each on 4 vCPUs (AMD EPYC, Intel Xeon).", "r²SCAN relaxation, 128 runs (172 atoms): 147 to 1,812 s each on 16 vCPUs (AMD EPYC, Intel Xeon).", "HSE06 single point, 4 runs (172 atoms): 486 to 867 s each on 16 vCPUs (AMD EPYC, Intel Xeon)."]}